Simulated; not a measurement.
{"formula": "Cu6MnTaS8", "space_group": "P-4m2", "property": "orbital make-up of the electronic states", "method": {"name": "r²SCAN, with Löwdin's projections of the states", "program": "our DFT code", "known_error": "In our tests on 61 crystals, our DFT code and VASP agreed within 0.05 eV on a centre and 1 point on a share nine times in ten, but another choice of orbitals often changes a share by 10 to 60% of itself, and typically moves a centre by 0.1 eV, or by 0.3 for an early metal's d and 0.7 for a metal's p."}, "notes": ["Our DFT code projects the states on free atoms' orbitals, made orthogonal by Löwdin's method, and our own script averages over energy, so counts and shares are approximate.", "A shell's centre is the mean energy of the middle 80% of its filled states, over all its element's atoms, and its marks are the means around their 10% and 90% points. Its count includes its share of the bonds, so a formally empty shell has one too.", "Energies are from the valence-band top, and states are counted down to −12 eV, or −17 for Ta 5d and S 3p. A shell may have gaps between its marks, so its centre is a mean and needn't be a level. Weight in a distant band can pull a mark far out, and the centre too.", "The shares of the highest filled and the lowest empty state are means over any states that are degenerate with them. Those within 0.3 eV can differ, since a flatter band nearby can outweigh that state.", "The rest of the states lies in shells that aren't named, such as most elements' outer s, or in no orbital, as between the atoms. Most metals' empty p shells aren't projected on, so their neighbours' counts and shares take in part of that weight.", "These states are calculated without spin–orbit coupling, which would split Ta 5d.", "The remaining notes are on the crystal's structure and ground state.", "r²SCAN can choose the wrong magnetic order, or give one to a crystal that really has none."], "caution": "The crystal's structure or ground state is in some doubt; see the notes after the results.", "structure": {"cell": {"a": 7.698, "c": 5.453}, "sites": [["Cu", "1a", 0, 0, 0], ["Cu", "1b", 0.5, 0.5, 0], ["Cu", "4i", 0.253, 0.253, 0.5], ["Mn", "1c", 0.5, 0.5, 0.5], ["Ta", "1d", 0, 0, 0.5], ["S", "4j", 0.245, 0, 0.2563], ["S", "4k", 0.27, 0.5, 0.268]], "relaxed_in": "r²SCAN", "starting_structure": "a calculated one, made by putting other elements into a structure from the Materials Project or the Crystallography Open Database and relaxing it with the learned potential PET-OMat"}, "values": {"filled_shells": {"Cu 3d": {"electrons_per_atom": 9.6, "centre_eV": -2.32, "lower_mark_eV": -4.2, "upper_mark_eV": -1.0}, "Mn 3d": {"electrons_per_atom": 5.6, "centre_eV": -2.97, "lower_mark_eV": -5.4, "upper_mark_eV": -0.7}, "Ta 5d": {"electrons_per_atom": 4.0, "centre_eV": null, "lower_mark_eV": null, "upper_mark_eV": -1.4}, "S 3p": {"electrons_per_atom": 4.7, "centre_eV": -3.75, "lower_mark_eV": -5.5, "upper_mark_eV": -0.8}}, "shares_within_0.3_eV_of_the_valence_band_top_percent": {"S 3p": 47, "Cu 3d": 40, "Mn 3d": 8, "Ta 5d": 1, "the rest": 3}, "shares_within_0.3_eV_of_the_conduction_band_bottom_percent": {"S 3p": 51, "Mn 3d": 27, "Cu 3d": 15, "Ta 5d": 1, "the rest": 6}, "shares_of_the_highest_filled_state_percent": {"S 3p": 55, "Cu 3d": 43, "the rest": 2}, "shares_of_the_lowest_empty_state_percent": {"S 3p": 50, "Mn 3d": 31, "Cu 3d": 13, "Ta 5d": 1, "the rest": 5}}, "ground_state": {"method": "r²SCAN", "program": "our DFT code", "energy_above_hull_meV_per_atom": 19, "magnetic_order": "antiferromagnetic"}, "notes_on_the_results": {"notes": ["Part of Ta 5d lies far down, among the s bands, which pull its lower mark down to −9.7 eV, and can pull its centre too, which comes out at −3.91 eV, so neither is given as a value.", "The remaining notes are on the crystal's structure and ground state.", "Without a U, the gap in r²SCAN of a compound with moments on an open d shell can be several times too narrow."]}, "run_times": {"this_property": ["Our DFT code, r²SCAN single point with density of states (32 atoms, 54 k-points, 250-point k-mesh for the density of states, spin-polarised): 2.6 min on 16 vCPUs (AMD EPYC)."]}}